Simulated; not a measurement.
{"formula": "SrAs3", "space_group": "C2/m", "property": "relaxed structure and formation energy", "method": {"name": "r²SCAN+rVV10", "program": "dft"}, "notes": ["A learned potential took the relaxation's first steps, and DFT finished it. No distortion of lower symmetry was looked for, except any that an order of spins or orbitals brings, so the crystal may be unstable against one.", "The hull is built from a list of measured and predicted phases of these elements, in the same method. Most of those were relaxed by a learned potential and then loosely by DFT, which in a few left the potential's cell as it was.", "A label such as Sr1 counts that element's sites, in the structure's order.", "A crystal with this formula and space group has been made, but this one began from another, predicted structure, and needn't have the same arrangement of atoms.", "The formation energy is relative to fcc Sr (ferromagnetic in r²SCAN+rVV10, unlike the real metal; the moments lower that metal by about 8 meV per Sr atom) and grey As."], "caution": "Some of these results are doubtful; see the notes after them.", "structure": {"cell": {"a": 11.94, "b": 7.803, "c": 8.893, "beta": 102.6}, "sites": [["Sr", "4i", 0.0354, 0, 0.2416], ["Sr", "4i", 0.2931, 0, 0.7297], ["As", "4i", 0.3138, 0, 0.3356], ["As", "4i", 0.4289, 0, 0.1385], ["As", "8j", 0.1041, 0.2517, 0.518], ["As", "8j", 0.1466, 0.2364, 0.9944]], "relaxed_in": "r²SCAN+rVV10", "before_relaxation": {"source": "a guess, made by putting other elements into another crystal's structure, and relaxing or resizing it with learned potentials", "space_group": "C2/m", "cell": {"a": 12.021, "b": 7.82, "c": 8.966, "beta": 102.56}, "sites": [["Sr", "4i", 0.0338, 0, 0.2413], ["Sr", "4i", 0.2927, 0, 0.731], ["As", "4i", 0.3164, 0, 0.3377], ["As", "4i", 0.4289, 0, 0.1394], ["As", "8j", 0.1039, 0.2505, 0.5185], ["As", "8j", 0.1463, 0.2378, 0.9934]]}}, "values": {"formation_energy_eV_per_atom": -0.728, "energy_above_hull_meV_per_atom": 19, "cohesive_energy_eV_per_atom": 3.51, "band_gap_eV": 0.14, "gap_is_direct": false, "least_direct_gap_eV": 0.3, "density_g_per_cm3": 5.13, "volume_Å3_per_atom": 25.27, "magnetic_order": "none", "dimensions_of_bonding": 3, "is_polar": false, "nearest_neighbours_Å": {"As–As": 2.42, "Sr–As": 3.11}, "neighbours": {"Sr1": "9 As at 3.11 to 3.57 Å [2 more As at 4.14 Å]", "Sr2": "11 As at 3.16 to 3.71 Å [2 more As at 4.11 Å]", "As1": "3 As (2 at 2.42 and 1 at 2.45 Å) and 2 Sr at 3.25 and 3.57 Å", "As2": "3 As (2 at 2.44 and 1 at 2.45 Å) and 1 Sr at 3.27 Å", "As3": "2 As at 2.42 and 2.44 Å (111° apart) and 4 Sr at 3.11 to 3.57 Å", "As4": "2 As at 2.44 and 2.46 Å (102° apart) and 4 Sr at 3.16 to 3.71 Å"}, "shortest_distances_of_other_pairs_Å": {"Sr–Sr": 3.99}, "lowest_mixture_of_other_formulas": [{"formula": "Sr3As14", "space_group": "P2_1/c", "share_of_atoms": 0.671, "formation_energy_eV_per_atom": -0.503, "structure_is_by_analogy": true}, {"formula": "Sr2As3", "space_group": "P2_1/c", "share_of_atoms": 0.329, "formation_energy_eV_per_atom": -1.094, "structure_is_by_analogy": true}], "energy_above_that_mixture_meV_per_atom": -31}, "notes_on_the_results": {"notes": ["With a gap as narrow as this crystal's, r²SCAN+rVV10 can put the wrong valley lowest, as it does in Ge.", "Through its 9 As, Sr1 shares faces with 4 Sr, edges with 3 Sr, and corners with 4 Sr. Through its 11 As, Sr2 shares faces with 2 Sr, edges with 8 Sr, and corners with 4 Sr.", "The crystal lies 19 meV per atom above another structure of this formula, one from the Materials Project in space group C2/m too but with its atoms arranged differently. That structure has a formation energy of −0.746 eV per atom and 25.0 Å³ per atom, and is listed with 8 atoms in its primitive cell. On its own mesh of k-points, that structure's gap is zero in r²SCAN+rVV10.", "The relaxed crystal is itself among the listed phases.", "No moments survive from a start with parallel spins.", "The band gap is indirect, from Γ to a point near k = (0.98, 0, −0.32). The least direct gap lies at a point near k = (0.95, 0, −0.31). Here k is in the reciprocal axes of the conventional cell.", "In r²SCAN+rVV10, a gap as narrow as this crystal's is often half the real one, or less."], "on_the_method": {"known_error": "On compounds with a large volume per atom in our tests, it missed measured formation enthalpies by 0.06 eV per atom and volumes by 1.7% on average. Its competing phases and elements may have used any of our builds. Put on one zero, their energies agreed within 0.13 meV per atom in nine of ten, but about one magnetic run in fifty ended in another state."}}, "run_times": {"relaxation_and_ground_state": ["The learned potential PET-MAD, first guess at the structure, which DFT may not use (16 atoms): 21 s on 4 vCPUs (AMD EPYC).", "r²SCAN+rVV10 single point, 2 runs (16 atoms): 13 s (36 k-points, light settings) and 20 s (24 k-points, spin-polarised) on 4 vCPUs (AMD EPYC).", "r²SCAN+rVV10 single point, 2 runs (16 atoms): 7 s (36 k-points, spin-polarised, light settings) and 12 s (128 k-points) on 16 vCPUs (AMD EPYC).", "r²SCAN+rVV10 relaxation (16 atoms, 48 k-points, 8 steps): 19 s on 16 vCPUs (AMD EPYC).", "r²SCAN+rVV10 single point with band energies, 5 runs (16 atoms, 72 k-points): from 12 s (bands at 20 k-points) to 20 s (bands at 86 k-points) on 16 vCPUs (AMD EPYC), summing to 76 s.", "Together these used 34 vCPU-minutes."]}}